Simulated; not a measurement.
{"formula": "WMn4Ru", "space_group": "F-43m", "property": "magnetic ordering temperature, exchange couplings and magnons", "method": {"name": "r²SCAN linear response, with a classical Monte Carlo", "program": "The DFT code and UppASD 6.0.2"}, "notes": ["The spins are turned slightly, with all the electrons free to relax, and the energy is mapped on E = −Σ J e·e over pairs of unit vectors, so a positive J favours parallel spins.", "The model leaves out anisotropy, which can hold a collinear order against a small gain.", "The Curie–Weiss temperature is much rougher than an ordering temperature, and can have the wrong sign where couplings compete.", "A coupling's neighbours are the number of such pairs that an atom of its first site has, on average.", "The values leave out spin–orbit coupling.", "The remaining notes are on the crystal's structure and ground state.", "r²SCAN can give a metal moments that are too large, or that the real one lacks, and can choose the wrong order."], "caution": "Some of these results are doubtful; see the notes after them.", "values": {"neel_temperature_K": null, "mean_field_temperature_K": null, "curie_weiss_temperature_K": -1760, "model_keeps_the_order": false, "magnon_bandwidth_meV": null, "mean_spins_with_what_they_induce_μB": {"Mn": 2.0}, "chief_couplings": [{"pair": "Mn–Mn", "distance_Å": 2.36, "neighbours": 1, "spins": "parallel", "J_meV": -115.1}, {"pair": "Mn–Mn", "distance_Å": 2.36, "neighbours": 2, "spins": "opposed", "J_meV": -38.3}, {"pair": "Mn–Mn", "distance_Å": 2.38, "neighbours": 1, "spins": "parallel", "J_meV": -92.0}, {"pair": "Mn–Mn", "distance_Å": 2.38, "neighbours": 2, "spins": "opposed", "J_meV": 14.5}, {"pair": "Mn–Mn", "distance_Å": 4.11, "neighbours": 4, "spins": "opposed", "J_meV": -11.3}, {"pair": "Mn–Mn", "distance_Å": 4.11, "neighbours": 8, "spins": "half opposed", "J_meV": -3.5}, {"pair": "Mn–Mn", "distance_Å": 4.75, "neighbours": 12, "spins": "parallel", "J_meV": {"from": -6.3, "to": 38.5}}, {"pair": "Mn–Mn", "distance_Å": 5.31, "neighbours": 2, "spins": "opposed", "J_meV": -11.0}, {"pair": "Mn–Mn", "distance_Å": 5.31, "neighbours": 6, "spins": "67% opposed", "J_meV": -6.8}, {"pair": "Mn–Mn", "distance_Å": 5.31, "neighbours": 4, "spins": "half opposed", "J_meV": -1.4}, {"pair": "Mn–Mn", "distance_Å": 6.28, "neighbours": 24, "spins": "67% opposed", "J_meV": {"from": -5.8, "to": 0.4}}, {"pair": "Mn–Mn", "distance_Å": 7.12, "neighbours": 5, "spins": "80% opposed", "J_meV": -7.1}, {"pair": "Mn–Mn", "distance_Å": 7.12, "neighbours": 2, "spins": "parallel", "J_meV": -4.0}, {"pair": "Mn–Mn", "distance_Å": 7.12, "neighbours": 11, "spins": "73% opposed", "J_meV": -0.7}]}, "structure": {"cell": {"a": 6.711}, "sites": [["W", "4a", 0, 0, 0], ["Mn", "16e", 0.6246, 0.6246, 0.6246], ["Ru", "4c", 0.25, 0.25, 0.25]], "relaxed_in": "r²SCAN", "starting_structure": "a calculated one from the Alexandria database"}, "ground_state": {"method": "r²SCAN", "program": "dft", "energy_above_hull_meV_per_atom": 237, "magnetic_order": "antiferromagnetic"}, "notes_on_the_results": {"notes": ["In this calculation it is a metal.", "All of one atom's couplings add up to: Mn −14.4 meV. In such a sum each counts as positive where it favours this order. The model fades them out between 12 and 24 Å, and each sum is of the faded ones, though the chief couplings are given whole. Couplings that aren't listed change these sums markedly. Pairs that the crystal's symmetry relates have different couplings in this order, which no Heisenberg model on a rigid lattice would give. One cause may be that the order strains the cell, so that the pairs' lengths differ from those listed by up to 0.08 Å. The couplings are therefore averaged, and then add up to: Mn +231 meV. In the model, parallel spins lie 343 meV per spin above this order, with the structure held.", "In the model this order is stable against every small turn, so no spiral, canting or other order lies lower. That is for the averaged couplings. With those that were calculated, a small turn lowers this order's energy markedly, so a canted state or another order may lie lower.", "In a classical Monte Carlo (UppASD) it orders at 577 K, against 894 K in mean field. Couplings that oppose this order cancel 53% of those that favour it. The Monte Carlo's figure is sensitive to errors in that share.", "Magnons, by UppASD's linear spin-wave theory without anisotropy: their band is 348 meV wide, and a softer mode lies below the long waves, so no speed is given for them. The higher magnons would be broadened by the electrons' spin flips.", "Since the couplings that were calculated leave this order far from stable, neither its ordering temperatures nor its magnons count as values.", "The response is on a k-mesh of 1,331 points, with a smearing of 0.1 eV.", "A metal's distant couplings converge slowly. In our test on 142 metals of up to 16 atoms, by the force theorem, a k-mesh 1.5 times as fine, with the couplings faded out by 36 Å, changed the mean-field temperature by a median 1%. It changed those stiffnesses and magnon speeds that we would give as values by a median 3%, and one in ten by over 14%, and it reversed the order's stability against small turns in 9 of the metals.", "The remaining notes are on the crystal's structure and ground state.", "In its magnetic order, a distortion strains the crystal by up to 1.5%, which is averaged out in the structure that is given."]}, "run_times": {"this_property": ["r²SCAN single point (6 atoms, 192 k-points, spin-polarised, light settings): 9 s on 4 vCPUs (AMD EPYC).", "r²SCAN single point with exchange couplings (6 atoms, 11×11×11 k-mesh, spin-polarised): 14 min on 16 vCPUs (Intel Xeon).", "UppASD, classical Heisenberg Monte Carlo temperature scan with the model's ground state and spin waves (4 spins and 6,152 couplings per cell, supercells of some thousands of spins): 15 min on 4 vCPUs (Intel Xeon).", "Together these used 4.8 vCPU-hours."]}}